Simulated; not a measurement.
{"material": "amorphous SiO₂/largely crystalline HfO₂ with an oxide layer of 75% V and 25% Sn", "family": "dipole layers between amorphous silica and largely crystalline hafnia", "design": {"dopant": "Sn", "codopant": "V", "share": 75}, "added_cations_1e14_per_cm2": {"Sn": 1.81, "V": 5.44}, "method": "Learned potentials made this structure. NEP89 quenched the two films, and PET-MAD relaxed them, and then, with every mass set to 25 u, melted the middle of the stack at 5000 K, held it at 3200 K for 4.5 ps, cooled it to 1400 K in 9 ps and then to 100 K, and relaxed it. r²SCAN at 500 eV (PAW, Γ point, dipole correction) then relaxed it for up to 12 steps, towards 0.12 eV/Å. Atoms tagged 0 stayed where the potentials put them, and those tagged 2 moved as one body. The undoped stacks' and crystalline oxides' values were calculated beforehand in the DFT code, with the same PAW files. A threshold shift is the vacuum step of a blank, which is the same stack with a layer of HfO₂, less this stack's.", "check_against_measurements": "This method missed its check: for six elements, differences between mean shifts were 0.32 V off, where 0.25 was allowed and predicting no change gives 0.44. That supports a large change's direction, and not its size. The other quantities are unchecked. No measured shift was compared for Sn. No measured shift was compared for V.", "limits": "There is no silicon channel, gate metal or fixed charge, and the layer was put at the interface by hand. The potentials have no explicit long-range electrostatics. PET-MAD's energies favour large dipoles more than r²SCAN's do, so it probably exaggerates differences between layers. The slab's free faces can set its gap. The melt's height is fixed by an assumed volume for each oxide, which the added thickness mostly repeats.", "note": "This is one small glass. Its step scatters from glass to glass by 0.6 to 1.2 V, depending on the layer, so only the mean of many is a prediction. A state's shares are as the DFT code divides it among the atoms, and another division would give other shares.", "zero_of_the_shifts": "The blank only adds HfO₂ to HfO₂, which should shift nothing, yet its vacuum step lies 0.26 ± 0.05 V from that of the stack with no layer, for an unknown cause. So the zero of these shifts is unsure by about that much, and those from the blank were mostly more negative than the measured ones. This layer's mean shift is negative from the blank and positive from the stack with no layer, so the calculation doesn't show which way it moves a threshold.", "threshold_shift_of_all_cells_V": {"mean": -0.144, "standard_error": 0.078, "cells": 119, "mean_from_the_stack_with_no_layer": 0.134}, "r2SCAN": {"vacuum_step_hafnia_less_silica_eV": -1.419, "slab_gap_eV": 2.3, "highest_filled_state_shares": {"O": 0.95, "Si": 0.0, "Hf": 0.05, "V": 0.0, "Sn": 0.0}, "lowest_empty_state_shares": {"O": 0.25, "Si": 0.0, "Hf": 0.03, "V": 0.72, "Sn": 0.0}, "threshold_shift_V": -0.1, "largest_force_left_eV_per_angstrom": 0.105, "dopants": {"Sn": {"effective_coordination_number": 4.41, "oxygen_bond_angstrom": 1.961, "share_of_its_oxygens_on_Si": 0.33, "share_of_its_oxygens_on_Hf": 0.56}, "V": {"effective_coordination_number": 4.09, "oxygen_bond_angstrom": 1.733, "share_of_its_oxygens_on_Si": 0.04, "share_of_its_oxygens_on_Hf": 0.83}}, "Si_O_Si_bridges": 44, "oxygens_on_one_Si": 8, "O_O_bonds": 0}, "structure_from_the_learned_potentials": {"cell_angstrom": [10.5, 10.5, 30.0], "elements": "O Si O Si O O O Si O O Si Si O O Si Si O Si O Si O O O O O O Si O O Si Si O Si O O O O O O O O O Si O Si Si Si Si O O O O O O O O Si Si O O O O Si Si O O Si O O O O Si O O Hf O Hf O O O O O O O Hf Hf O Hf O O O O O O O O O O O Hf O Hf O O O Hf Hf O Hf O Hf O O O O Hf O O O O O Hf Hf Hf O Hf O Hf O O O O O Hf Hf O Hf Hf Hf O Hf O Hf O O O V O V V O O O O V Sn Sn O O O O O O O V O V O O O O", "tags": "100110101110011100010110001110011100100000011001011110001000101100111110121121111111111222122111222222212111222122212121222111112221211222211122111111111111111111111111111", "positions_angstrom": [[5.568, 1.461, 12.415], [8.084, 5.656, 6.665], [2.458, 1.23, 7.862], [2.404, 1.498, 10.955], [3.98, 6.112, 9.989], [4.621, 7.228, 5.57], [2.612, 2.769, 9.92], [8.967, 0.831, 7.25], [3.885, 7.229, 12.294], [5.665, 8.096, 10.401], [2.166, 0.01, 14.592], [7.81, 8.662, 6.867], [7.625, 8.585, 8.5], [8.258, 6.84, 10.591], [2.963, 6.467, 11.215], [6.588, 9.17, 9.624], [8.011, 5.58, 8.294], [2.859, 3.557, 5.832], [8.404, 7.239, 6.338], [7.995, 6.869, 12.204], [5.014, 1.647, 7.308], [8.547, 8.302, 12.719], [9.793, 3.188, 12.917], [6.356, 9.006, 6.235], [0.539, 3.223, 8.03], [4.599, 8.04, 8.034], [6.035, 2.64, 11.372], [9.344, 4.507, 10.466], [6.421, 6.884, 12.586], [5.016, 5.669, 5.984], [3.93, 6.607, 8.46], [7.379, 9.946, 10.82], [1.215, 7.414, 9.238], [2.217, 5.172, 11.763], [9.648, 1.973, 6.301], [4.716, 5.544, 7.562], [2.307, 2.229, 12.396], [10.43, 6.488, 9.018], [6.643, 5.344, 5.9], [5.637, 10.237, 8.824], [2.336, 6.854, 8.218], [2.965, 3.714, 7.444], [6.07, 1.26, 8.455], [7.491, 3.192, 11.756], [5.326, 7.888, 11.978], [10.417, 3.417, 6.511], [4.815, 8.59, 6.504], [8.591, 9.728, 11.909], [9.85, 0.458, 8.544], [9.854, 9.588, 10.93], [3.19, 7.651, 19.244], [3.591, 0.39, 11.131], [1.75, 7.392, 10.757], [3.967, 4.629, 5.238], [7.546, 1.38, 7.808], [0.984, 8.976, 9.109], [4.511, 0.232, 12.491], [3.644, 0.997, 6.719], [3.87, 9.921, 6.289], [9.304, 4.615, 6.281], [5.004, 3.864, 11.672], [1.226, 3.705, 5.529], [9.024, 5.84, 9.562], [8.838, 4.079, 11.974], [8.76, 9.914, 6.462], [3.258, 1.998, 5.473], [0.165, 10.211, 9.71], [5.334, 9.36, 12.631], [5.983, 2.175, 9.809], [8.593, 5.487, 12.786], [7.382, 5.972, 18.633], [2.073, 2.758, 8.396], [5.27, 5.538, 15.683], [3.184, 9.104, 22.941], [6.534, 1.751, 20.43], [2.751, 10.218, 19.947], [1.431, 7.99, 23.226], [1.366, 7.732, 21.086], [10.392, 9.998, 20.274], [8.467, 1.408, 15.709], [5.918, 1.1, 16.314], [0.644, 6.415, 15.588], [4.974, 7.843, 21.141], [1.446, 2.31, 21.079], [1.29, 8.974, 19.304], [3.061, 6.245, 20.608], [5.286, 0.21, 20.44], [10.182, 0.077, 24.329], [8.43, 4.174, 24.755], [4.929, 4.174, 24.762], [0.325, 2.226, 16.081], [8.433, 1.368, 24.704], [1.434, 9.428, 24.753], [6.666, 3.728, 19.767], [8.466, 2.208, 21.033], [10.181, 2.315, 18.781], [10.181, 9.104, 22.94], [8.43, 9.426, 24.755], [4.931, 6.617, 24.705], [3.183, 5.324, 24.331], [10.178, 1.327, 22.744], [3.184, 0.073, 24.332], [1.428, 6.618, 24.698], [6.514, 8.229, 19.089], [1.427, 1.37, 24.701], [10.081, 6.489, 20.655], [8.549, 3.815, 18.764], [2.525, 4.872, 17.003], [6.682, 0.075, 24.331], [3.184, 3.854, 22.94], [8.43, 2.738, 23.229], [7.676, 9.78, 17.338], [6.678, 3.855, 22.942], [3.183, 1.327, 22.749], [4.932, 9.425, 24.758], [4.036, 1.197, 17.122], [6.676, 6.578, 22.749], [9.102, 4.843, 20.376], [6.679, 9.106, 22.939], [4.77, 2.208, 18.848], [10.181, 6.576, 22.745], [8.43, 7.99, 23.229], [6.68, 5.323, 24.333], [8.208, 7.9, 17.773], [4.877, 2.671, 21.199], [9.74, 1.63, 14.128], [9.836, 4.819, 17.635], [0.943, 5.838, 17.67], [1.434, 4.176, 24.755], [3.183, 6.577, 22.747], [4.935, 1.368, 24.707], [3.218, 4.094, 19.886], [8.433, 6.615, 24.699], [3.246, 1.655, 20.372], [6.632, 6.759, 20.533], [10.182, 3.852, 22.94], [4.931, 7.987, 23.23], [1.433, 2.738, 23.228], [10.182, 5.324, 24.328], [1.278, 5.668, 19.677], [4.667, 9.11, 19.442], [5.024, 5.462, 20.616], [4.93, 2.737, 23.232], [6.68, 1.329, 22.747], [0.863, 0.614, 13.89], [9.94, 7.516, 18.85], [6.573, 5.475, 16.934], [5.0, 4.977, 18.002], [0.815, 1.553, 17.525], [3.808, 4.555, 15.907], [0.553, 10.421, 17.793], [3.074, 4.633, 14.367], [7.582, 1.73, 18.525], [8.689, 0.43, 12.96], [7.442, 0.905, 16.95], [3.31, 3.853, 12.598], [10.23, 1.378, 20.64], [4.399, 9.869, 17.672], [1.076, 0.826, 10.424], [1.792, 8.925, 14.771], [7.452, 6.8, 16.276], [4.249, 2.983, 16.023], [2.376, 1.892, 18.337], [1.472, 7.923, 17.421], [0.695, 8.047, 15.853], [3.556, 0.239, 13.792], [4.877, 4.051, 19.417], [2.435, 0.699, 16.03], [9.622, 8.486, 16.218], [8.4, 7.576, 21.12], [7.385, 4.048, 16.855]]}, "structure_after_r2SCAN": {"cell_angstrom": [10.5, 10.5, 30.0], "elements": "O Si O Si O O O Si O O Si Si O O Si Si O Si O Si O O O O O O Si O O Si Si O Si O O O O O O O O O Si O Si Si Si Si O O O O O O O O Si Si O O O O Si Si O O Si O O O O Si O O Hf O Hf O O O O O O O Hf Hf O Hf O O O O O O O O O O O Hf O Hf O O O Hf Hf O Hf O Hf O O O O Hf O O O O O Hf Hf Hf O Hf O Hf O O O O O Hf Hf O Hf Hf Hf O Hf O Hf O O O V O V V O O O O V Sn Sn O O O O O O O V O V O O O O", "tags": "100110101110011100010110001110011100100000011001011110001000101100111110121121111111111222122111222222212111222122212121222111112221211222211122111111111111111111111111111", "positions_angstrom": [[5.593, 1.466, 12.401], [8.084, 5.656, 6.665], [2.458, 1.23, 7.862], [2.402, 1.486, 10.964], [3.97, 6.103, 9.99], [4.621, 7.228, 5.57], [2.6, 2.755, 9.924], [8.967, 0.831, 7.25], [3.89, 7.265, 12.278], [5.688, 8.079, 10.384], [2.255, -0.123, 14.57], [7.81, 8.662, 6.867], [7.625, 8.585, 8.5], [8.263, 6.815, 10.59], [2.97, 6.468, 11.226], [6.596, 9.175, 9.62], [8.011, 5.58, 8.294], [2.859, 3.557, 5.832], [8.404, 7.239, 6.338], [8.002, 6.834, 12.2], [5.014, 1.647, 7.308], [8.54, 8.277, 12.711], [9.836, 3.152, 12.918], [6.356, 9.006, 6.235], [0.539, 3.223, 8.03], [4.599, 8.04, 8.034], [6.075, 2.64, 11.358], [9.374, 4.49, 10.461], [6.424, 6.852, 12.567], [5.016, 5.669, 5.984], [3.93, 6.607, 8.46], [7.39, 9.947, 10.818], [1.214, 7.413, 9.238], [2.256, 5.178, 11.831], [9.648, 1.973, 6.301], [4.716, 5.544, 7.562], [2.317, 2.225, 12.406], [10.43, 6.488, 9.018], [6.643, 5.344, 5.9], [5.637, 10.237, 8.824], [2.336, 6.854, 8.218], [2.965, 3.714, 7.444], [6.07, 1.26, 8.455], [7.537, 3.166, 11.746], [5.347, 7.878, 11.96], [10.417, 3.417, 6.511], [4.815, 8.59, 6.504], [8.604, 9.696, 11.896], [9.85, 0.458, 8.544], [9.853, 9.539, 10.907], [3.427, 7.356, 19.177], [3.602, 0.387, 11.129], [1.739, 7.363, 10.76], [3.967, 4.629, 5.238], [7.546, 1.38, 7.808], [0.984, 8.976, 9.109], [4.555, 0.224, 12.465], [3.644, 0.997, 6.719], [3.87, 9.921, 6.289], [9.304, 4.615, 6.281], [5.049, 3.867, 11.645], [1.226, 3.705, 5.529], [9.033, 5.823, 9.561], [8.882, 4.05, 11.975], [8.76, 9.914, 6.462], [3.258, 1.998, 5.473], [0.163, 10.205, 9.709], [5.386, 9.356, 12.597], [5.998, 2.174, 9.802], [8.614, 5.457, 12.783], [7.588, 5.711, 18.615], [2.073, 2.758, 8.396], [5.589, 5.262, 15.657], [3.4, 8.789, 22.893], [6.751, 1.456, 20.378], [2.928, 9.907, 19.931], [1.648, 7.675, 23.179], [1.588, 7.433, 21.036], [10.555, 9.683, 20.214], [8.653, 1.168, 15.685], [6.088, 0.824, 16.241], [0.874, 6.171, 15.532], [5.173, 7.565, 21.092], [1.669, 1.987, 21.036], [1.478, 8.685, 19.248], [3.286, 5.966, 20.544], [5.425, -0.043, 20.404], [10.398, -0.238, 24.282], [8.647, 3.86, 24.708], [5.146, 3.859, 24.715], [0.483, 2.029, 16.077], [8.65, 1.054, 24.656], [1.65, 9.114, 24.705], [6.91, 3.41, 19.719], [8.692, 1.892, 20.972], [10.41, 1.995, 18.76], [10.397, 8.79, 22.892], [8.647, 9.112, 24.707], [5.147, 6.302, 24.658], [3.399, 5.009, 24.284], [10.395, 1.012, 22.697], [3.4, -0.241, 24.284], [1.645, 6.304, 24.65], [6.725, 7.984, 19.049], [1.644, 1.055, 24.654], [10.309, 6.183, 20.609], [8.816, 3.477, 18.752], [2.814, 4.678, 17.008], [6.898, -0.24, 24.284], [3.4, 3.54, 22.893], [8.646, 2.424, 23.182], [7.834, 9.47, 17.206], [6.894, 3.541, 22.894], [3.4, 1.013, 22.702], [5.148, 9.11, 24.711], [4.223, 0.965, 17.066], [6.892, 6.263, 22.702], [9.362, 4.522, 20.345], [6.895, 8.791, 22.892], [4.986, 1.929, 18.785], [10.398, 6.262, 22.697], [8.646, 7.675, 23.181], [6.896, 5.009, 24.286], [8.425, 7.632, 17.738], [5.094, 2.406, 21.138], [9.863, 1.549, 14.097], [10.076, 4.51, 17.625], [1.16, 5.565, 17.605], [1.651, 3.862, 24.707], [3.399, 6.263, 22.7], [5.151, 1.053, 24.66], [3.439, 3.84, 19.82], [8.649, 6.301, 24.651], [3.477, 1.324, 20.338], [6.839, 6.506, 20.489], [10.399, 3.538, 22.892], [5.148, 7.673, 23.183], [1.65, 2.424, 23.18], [10.399, 5.01, 24.281], [1.508, 5.396, 19.61], [4.864, 8.839, 19.385], [5.262, 5.182, 20.539], [5.147, 2.422, 23.184], [6.896, 1.015, 22.7], [0.953, 0.474, 13.86], [10.162, 7.216, 18.802], [6.872, 5.168, 16.914], [5.277, 4.623, 17.934], [1.045, 1.264, 17.456], [4.084, 4.349, 15.899], [0.754, 10.135, 17.743], [3.329, 4.555, 14.38], [7.784, 1.383, 18.475], [8.763, 0.405, 12.934], [7.61, 0.611, 16.885], [3.366, 3.828, 12.582], [10.459, 1.06, 20.596], [4.544, 9.642, 17.644], [1.068, 0.807, 10.453], [1.951, 8.778, 14.729], [7.775, 6.488, 16.259], [4.419, 2.741, 15.935], [2.586, 1.602, 18.332], [1.697, 7.653, 17.372], [0.92, 7.808, 15.806], [3.63, 0.212, 13.787], [5.095, 3.749, 19.38], [2.537, 0.528, 16.032], [9.86, 8.233, 16.213], [8.623, 7.273, 21.068], [7.666, 3.73, 16.843]]}, "run_times": ["melt and quench of 2 cells with the learned potential PET-MAD, 64 runs (171 atoms): 2,137 to 6,844 s each on 4 vCPUs (AMD EPYC, Intel Xeon).", "r²SCAN relaxation, 128 runs (171 atoms): 112 to 1,856 s each on 16 vCPUs (AMD EPYC, Intel Xeon).", "HSE06 single point, 4 runs (171 atoms): 634 to 1,281 s each on 16 vCPUs (AMD EPYC, Intel Xeon)."]}